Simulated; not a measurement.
{"material": "amorphous Ti₀.₉Dy₀.₁O₁.₉₅ on GaN", "family": "amorphous insulators on GaN and silicon carbide", "design": {"channel": "GaN", "host": "Ti", "guest": "Dy", "share": 0.1, "nitrogen": 0}, "what": "one periodic stack of amorphous Ti₀.₉Dy₀.₁O₁.₉₅ and GaN(0001), with two interfaces", "formula": "Dy4Ga120Ti33H18N120O81", "method": "Quenched from the melt with the learned potential PET-MAD, and partly relaxed in r²SCAN (our DFT code) with the channel's inner planes held. The barriers use this stack's line-up, HSE06 edges for the channel, and dielectric-dependent PBE0 edges for the vibrating glass. The channel is two mirrored halves, whose backs are capped with hydrogen and face each other across a gap.", "check_against_measurements": {"summary": "Barriers for holes were compared with 18 photoemission values from three groups, mostly of simple oxides on GaN. A change of insulator within one group's values was 0.63 eV off, against 1.03 eV for predicting no change, but among the metal oxides alone it was hardly better than predicting no change. Barriers for electrons failed the same check (1.6 eV off, no better than no change), and oxynitrides, the interface's own dipole and the other properties are unchecked.", "properties": {"barrier for holes": {"bar": "missed, with an error in a change of 0.63 eV, where 0.5 was allowed and predicting no change gives 1.03", "least_change_taken_as_resolved": "0.65 eV"}}, "failed": {"barrier for electrons": "an error in a change of 1.63 eV, against a bar of 0.50 and 1.60 for predicting no change"}}, "known_limit": "Against 12 measured cases on GaN and SiC, ten of this method's conduction edges were within about 0.8 eV, as often high as low. MgO's was about 3 eV too low, and that of an oxide of Al and Ti 1.5 eV too high. So a change in the barrier for electrons between insulators was no better than predicting none. Where our DFT code holds a lanthanide's 4f shell in the core, it uses pslibrary's PAW files with an added f projector. That projector was set by agreement with VASP, so a repeat in VASP isn't wholly independent.", "caveats": ["The learned potential treated Dy as Y. DFT has Dy with its 4f shell in the core, so the edges leave out any 4f levels.", "By our own rule, a cell is partly crystallised if its cations' strongest Bragg peak is over half a perfect crystal's. Glassy ones have 0.15 to 0.4 of it, and some lie between.", "The hybrid's gaps of these glasses can miss those of real films by about 2 eV either way. Silica's is 9.9 eV against a measured 8.9 (Afanas'ev and Stesmans, 2000), and MgO's barriers on GaN are 2.3 eV for holes and 0.1 for electrons, against a measured 1.2 and 2.8 (Supardan and colleagues, 2019)."], "against_photoemission": "This very pair wasn't compared. In the check's TiO₂ on GaN, the insulator's conduction edge over the channel's valence edge is 0.53 eV above one group's measured value, and the barrier for holes is 0.34 eV above one group's measured value. This design may miss by another amount.", "quench_ps": 13.8, "partly_crystallised": false, "strongest_bragg_peak_of_the_cations": 0.295, "barriers_ev": {"electrons": 0.885, "holes": 0.515}, "r2scan_gap_at_one_k_point_ev": 2.241, "largest_force_left_ev_angstrom": 0.513, "structure_from_learned_potential": {"lattice_angstrom": [[9.567, 5.524, 0.0], [-9.567, 5.524, 0.0], [0.0, 0.0, 45.694]], "sites_fractional": [["Ga", 0.9934, 0.4989, 0.6147], ["Ga", 0.1622, 0.8322, 0.6146], ["Ga", 0.9975, 0.9974, 0.6133], ["Ga", 0.1616, 0.3275, 0.6155], ["Ga", 0.3277, 0.6621, 0.6134], ["Ga", 0.328, 0.1644, 0.6119], ["Ga", 0.4939, 0.4974, 0.6128], ["Ga", 0.6611, 0.8308, 0.6129], ["Ga", 0.4919, 0.9994, 0.6147], ["Ga", 0.6601, 0.3323, 0.6125], ["Ga", 0.8255, 0.6626, 0.6145], ["Ga", 0.8209, 0.1593, 0.6148], ["N", 0.1611, 0.6643, 0.6005], ["N", 0.3272, 0.9978, 0.5991], ["N", 0.1614, 0.1647, 0.5993], ["N", 0.3257, 0.4936, 0.5994], ["N", 0.4942, 0.833, 0.6007], ["N", 0.4948, 0.332, 0.5988], ["N", 0.661, 0.6641, 0.5994], ["N", 0.8302, 0.998, 0.6001], ["N", 0.6594, 0.165, 0.5996], ["N", 0.8277, 0.4984, 0.5994], ["N", 0.9932, 0.8283, 0.6007], ["N", 0.9932, 0.3287, 0.6025], ["Ga", 0.1658, 0.6665, 0.5576], ["Ga", 0.3328, 0.9996, 0.557], ["Ga", 0.1661, 0.167, 0.5569], ["Ga", 0.3322, 0.4987, 0.5571], ["Ga", 0.4992, 0.8336, 0.5575], ["Ga", 0.4996, 0.3334, 0.5566], ["Ga", 0.6663, 0.6662, 0.557], ["Ga", 0.8333, 0.0, 0.5573], ["Ga", 0.6657, 0.1664, 0.5572], ["Ga", 0.8328, 0.5001, 0.5571], ["Ga", 0.9992, 0.8324, 0.5576], ["Ga", 0.9994, 0.3327, 0.5583], ["N", 0.0, 0.5, 0.5432], ["N", 0.1667, 0.8333, 0.5432], ["N", 0.0, 0.0, 0.5432], ["N", 0.1667, 0.3333, 0.5432], ["N", 0.3333, 0.6667, 0.5432], ["N", 0.3333, 0.1667, 0.5432], ["N", 0.5, 0.5, 0.5432], ["N", 0.6667, 0.8333, 0.5432], ["N", 0.5, 0.0, 0.5432], ["N", 0.6667, 0.3333, 0.5432], ["N", 0.8333, 0.6667, 0.5432], ["N", 0.8333, 0.1667, 0.5432], ["Ga", 0.0, 0.5, 0.5004], ["Ga", 0.1667, 0.8333, 0.5004], ["Ga", 0.0, 0.0, 0.5004], ["Ga", 0.1667, 0.3333, 0.5004], ["Ga", 0.3333, 0.6667, 0.5004], ["Ga", 0.3333, 0.1667, 0.5004], ["Ga", 0.5, 0.5, 0.5004], ["Ga", 0.6667, 0.8333, 0.5004], ["Ga", 0.5, 0.0, 0.5004], ["Ga", 0.6667, 0.3333, 0.5004], ["Ga", 0.8333, 0.6667, 0.5004], ["Ga", 0.8333, 0.1667, 0.5004], ["N", 0.1667, 0.6667, 0.4863], ["N", 0.3333, 1.0, 0.4863], ["N", 0.1667, 0.1667, 0.4863], ["N", 0.3333, 0.5, 0.4863], ["N", 0.5, 0.8333, 0.4863], ["N", 0.5, 0.3333, 0.4863], ["N", 0.6667, 0.6667, 0.4863], ["N", 0.8333, 1.0, 0.4863], ["N", 0.6667, 0.1667, 0.4863], ["N", 0.8333, 0.5, 0.4863], ["N", 0.0, 0.8333, 0.4863], ["N", 1.0, 0.3333, 0.4863], ["Ga", 0.1667, 0.6667, 0.4435], ["Ga", 0.3333, 1.0, 0.4435], ["Ga", 0.1667, 0.1667, 0.4435], ["Ga", 0.3333, 0.5, 0.4435], ["Ga", 0.5, 0.8333, 0.4435], ["Ga", 0.5, 0.3333, 0.4435], ["Ga", 0.6667, 0.6667, 0.4435], ["Ga", 0.8333, 1.0, 0.4435], ["Ga", 0.6667, 0.1667, 0.4435], ["Ga", 0.8333, 0.5, 0.4435], ["Ga", 0.0, 0.8333, 0.4435], ["Ga", 1.0, 0.3333, 0.4435], ["N", 0.0, 0.5, 0.4295], ["N", 0.1667, 0.8333, 0.4295], ["N", 0.0, 0.0, 0.4295], ["N", 0.1667, 0.3333, 0.4295], ["N", 0.3333, 0.6667, 0.4295], ["N", 0.3333, 0.1667, 0.4295], ["N", 0.5, 0.5, 0.4295], ["N", 0.6667, 0.8333, 0.4295], ["N", 0.5, 0.0, 0.4295], ["N", 0.6667, 0.3333, 0.4295], ["N", 0.8333, 0.6667, 0.4295], ["N", 0.8333, 0.1667, 0.4295], ["Ga", 0.0, 0.5, 0.3867], ["Ga", 0.1667, 0.8333, 0.3867], ["Ga", 0.0, 0.0, 0.3867], ["Ga", 0.1667, 0.3333, 0.3867], ["Ga", 0.3333, 0.6667, 0.3867], ["Ga", 0.3333, 0.1667, 0.3867], ["Ga", 0.5, 0.5, 0.3867], ["Ga", 0.6667, 0.8333, 0.3867], ["Ga", 0.5, 0.0, 0.3867], ["Ga", 0.6667, 0.3333, 0.3867], ["Ga", 0.8333, 0.6667, 0.3867], ["Ga", 0.8333, 0.1667, 0.3867], ["N", 0.1667, 0.6667, 0.3727], ["N", 0.3333, 1.0, 0.3727], ["N", 0.1667, 0.1667, 0.3727], ["N", 0.3333, 0.5, 0.3727], ["N", 0.5, 0.8333, 0.3727], ["N", 0.5, 0.3333, 0.3727], ["N", 0.6667, 0.6667, 0.3727], ["N", 0.8333, 1.0, 0.3727], ["N", 0.6667, 0.1667, 0.3727], ["N", 0.8333, 0.5, 0.3727], ["N", 0.0, 0.8333, 0.3727], ["N", 1.0, 0.3333, 0.3727], ["H", 0.3333, 1.0, 0.3503], ["H", 0.1667, 0.1667, 0.3503], ["H", 0.3333, 0.5, 0.3503], ["H", 0.5, 0.8333, 0.3503], ["H", 0.6667, 0.6667, 0.3503], ["H", 0.6667, 0.1667, 0.3503], ["H", 0.8333, 0.5, 0.3503], ["H", 0.0, 0.8333, 0.3503], ["H", 1.0, 0.3333, 0.3503], ["Ga", 0.0018, 0.5012, 0.9991], ["Ga", 0.1739, 0.8363, 0.0023], ["Ga", 0.0062, 0.0022, 0.9996], ["Ga", 0.1692, 0.3355, 0.9986], ["Ga", 0.3297, 0.6628, 0.9983], ["Ga", 0.3395, 0.1722, 0.0013], ["Ga", 0.5069, 0.5048, 0.0031], ["Ga", 0.6688, 0.8334, 0.999], ["Ga", 0.501, 0.9998, 0.0068], ["Ga", 0.6695, 0.3333, 0.0001], ["Ga", 0.8374, 0.6707, 0.002], ["Ga", 0.8388, 0.1702, 0.9979], ["N", 0.1677, 0.6652, 0.0148], ["N", 0.3383, 0.0068, 0.0156], ["N", 0.1705, 0.1698, 0.0138], ["N", 0.3361, 0.5011, 0.0137], ["N", 0.4974, 0.8301, 0.0133], ["N", 0.505, 0.3352, 0.0153], ["N", 0.6716, 0.6726, 0.0156], ["N", 0.8371, 0.0015, 0.0125], ["N", 0.6689, 0.1665, 0.0143], ["N", 0.8347, 0.5006, 0.0137], ["N", 0.008, 0.8383, 0.015], ["N", 0.0054, 0.3371, 0.0137], ["Ga", 0.1666, 0.6654, 0.0569], ["Ga", 0.3329, 0.001, 0.0582], ["Ga", 0.1668, 0.1674, 0.0566], ["Ga", 0.3327, 0.4997, 0.0565], ["Ga", 0.4993, 0.8307, 0.057], ["Ga", 0.5009, 0.3334, 0.0574], ["Ga", 0.6676, 0.6679, 0.0575], ["Ga", 0.834, 0.0005, 0.0558], ["Ga", 0.6688, 0.1683, 0.0574], ["Ga", 0.8341, 0.5002, 0.0566], ["Ga", 0.0011, 0.8345, 0.0573], ["Ga", 0.0012, 0.3343, 0.0562], ["N", 0.0, 0.5, 0.0708], ["N", 0.1667, 0.8333, 0.0708], ["N", 0.0, 0.0, 0.0708], ["N", 0.1667, 0.3333, 0.0708], ["N", 0.3333, 0.6667, 0.0708], ["N", 0.3333, 0.1667, 0.0708], ["N", 0.5, 0.5, 0.0708], ["N", 0.6667, 0.8333, 0.0708], ["N", 0.5, 0.0, 0.0708], ["N", 0.6667, 0.3333, 0.0708], ["N", 0.8333, 0.6667, 0.0708], ["N", 0.8333, 0.1667, 0.0708], ["Ga", 0.0, 0.5, 0.1137], ["Ga", 0.1667, 0.8333, 0.1137], ["Ga", 0.0, 0.0, 0.1137], ["Ga", 0.1667, 0.3333, 0.1137], ["Ga", 0.3333, 0.6667, 0.1137], ["Ga", 0.3333, 0.1667, 0.1137], ["Ga", 0.5, 0.5, 0.1137], ["Ga", 0.6667, 0.8333, 0.1137], ["Ga", 0.5, 0.0, 0.1137], ["Ga", 0.6667, 0.3333, 0.1137], ["Ga", 0.8333, 0.6667, 0.1137], ["Ga", 0.8333, 0.1667, 0.1137], ["N", 0.1667, 0.6667, 0.1277], ["N", 0.3333, 1.0, 0.1277], ["N", 0.1667, 0.1667, 0.1277], ["N", 0.3333, 0.5, 0.1277], ["N", 0.5, 0.8333, 0.1277], ["N", 0.5, 0.3333, 0.1277], ["N", 0.6667, 0.6667, 0.1277], ["N", 0.8333, 1.0, 0.1277], ["N", 0.6667, 0.1667, 0.1277], ["N", 0.8333, 0.5, 0.1277], ["N", 0.0, 0.8333, 0.1277], ["N", 1.0, 0.3333, 0.1277], ["Ga", 0.1667, 0.6667, 0.1705], ["Ga", 0.3333, 1.0, 0.1705], ["Ga", 0.1667, 0.1667, 0.1705], ["Ga", 0.3333, 0.5, 0.1705], ["Ga", 0.5, 0.8333, 0.1705], ["Ga", 0.5, 0.3333, 0.1705], ["Ga", 0.6667, 0.6667, 0.1705], ["Ga", 0.8333, 1.0, 0.1705], ["Ga", 0.6667, 0.1667, 0.1705], ["Ga", 0.8333, 0.5, 0.1705], ["Ga", 0.0, 0.8333, 0.1705], ["Ga", 1.0, 0.3333, 0.1705], ["N", 0.0, 0.5, 0.1845], ["N", 0.1667, 0.8333, 0.1845], ["N", 0.0, 0.0, 0.1845], ["N", 0.1667, 0.3333, 0.1845], ["N", 0.3333, 0.6667, 0.1845], ["N", 0.3333, 0.1667, 0.1845], ["N", 0.5, 0.5, 0.1845], ["N", 0.6667, 0.8333, 0.1845], ["N", 0.5, 0.0, 0.1845], ["N", 0.6667, 0.3333, 0.1845], ["N", 0.8333, 0.6667, 0.1845], ["N", 0.8333, 0.1667, 0.1845], ["Ga", 0.0, 0.5, 0.2274], ["Ga", 0.1667, 0.8333, 0.2274], ["Ga", 0.0, 0.0, 0.2274], ["Ga", 0.1667, 0.3333, 0.2274], ["Ga", 0.3333, 0.6667, 0.2274], ["Ga", 0.3333, 0.1667, 0.2274], ["Ga", 0.5, 0.5, 0.2274], ["Ga", 0.6667, 0.8333, 0.2274], ["Ga", 0.5, 0.0, 0.2274], ["Ga", 0.6667, 0.3333, 0.2274], ["Ga", 0.8333, 0.6667, 0.2274], ["Ga", 0.8333, 0.1667, 0.2274], ["N", 0.1667, 0.6667, 0.2414], ["N", 0.3333, 1.0, 0.2414], ["N", 0.1667, 0.1667, 0.2414], ["N", 0.3333, 0.5, 0.2414], ["N", 0.5, 0.8333, 0.2414], ["N", 0.5, 0.3333, 0.2414], ["N", 0.6667, 0.6667, 0.2414], ["N", 0.8333, 1.0, 0.2414], ["N", 0.6667, 0.1667, 0.2414], ["N", 0.8333, 0.5, 0.2414], ["N", 0.0, 0.8333, 0.2414], ["N", 1.0, 0.3333, 0.2414], ["H", 0.3333, 1.0, 0.2637], ["H", 0.1667, 0.1667, 0.2637], ["H", 0.3333, 0.5, 0.2637], ["H", 0.5, 0.8333, 0.2637], ["H", 0.6667, 0.6667, 0.2637], ["H", 0.6667, 0.1667, 0.2637], ["H", 0.8333, 0.5, 0.2637], ["H", 0.0, 0.8333, 0.2637], ["H", 1.0, 0.3333, 0.2637], ["Ti", 0.6318, 0.1422, 0.6794], ["O", 0.3583, 0.3402, 0.7004], ["Ti", 0.6298, 0.7834, 0.9223], ["O", 0.4722, 0.0163, 0.6547], ["O", 0.1551, 0.4712, 0.815], ["O", 0.7903, 0.196, 0.7484], ["Ti", 0.4747, 0.3159, 0.6739], ["Ti", 0.6055, 0.1889, 0.8332], ["Ti", 0.3037, 0.9599, 0.6808], ["O", 0.7878, 0.2604, 0.8053], ["O", 0.9207, 0.6691, 0.8497], ["O", 0.1063, 0.2738, 0.8517], ["O", 0.1865, 0.4979, 0.7029], ["O", 0.5309, 0.8108, 0.7529], ["O", 0.2329, 0.1639, 0.7695], ["O", 0.046, 0.016, 0.9587], ["Ti", 0.1537, 0.6571, 0.812], ["O", 0.9353, 0.9023, 0.8108], ["O", 0.5591, 0.7567, 0.8156], ["O", 0.537, 0.5098, 0.9637], ["O", 0.1792, 0.8551, 0.654], ["O", 0.7521, 0.1046, 0.6527], ["O", 0.3168, 0.6214, 0.6522], ["O", 0.8035, 0.8106, 0.9122], ["O", 0.5471, 0.0303, 0.7923], ["O", 0.47, 0.6106, 0.9127], ["O", 0.7385, 0.4129, 0.7616], ["O", 0.7113, 0.5888, 0.8093], ["Ti", 0.9456, 0.8405, 0.9357], ["O", 0.9563, 0.4996, 0.6539], ["O", 0.0242, 0.0175, 0.6534], ["Ti", 0.8014, 0.5761, 0.741], ["O", 0.1804, 0.8915, 0.8717], ["Ti", 0.6784, 0.2089, 0.7722], ["O", 0.1791, 0.0891, 0.8335], ["Ti", 0.0127, 0.0945, 0.8274], ["Ti", 0.2063, 0.1763, 0.9387], ["O", 0.6659, 0.8153, 0.6531], ["Ti", 0.8222, 0.4888, 0.6769], ["O", 0.9348, 0.1148, 0.6925], ["Ti", 0.5294, 0.3743, 0.9423], ["O", 0.4505, 0.4493, 0.804], ["O", 0.1577, 0.6273, 0.8528], ["Dy", 0.3278, 0.6864, 0.7315], ["O", 0.3971, 0.2809, 0.8713], ["Dy", 0.8407, 0.3501, 0.9302], ["O", 0.8412, 0.2107, 0.9607], ["O", 0.1818, 0.0928, 0.9048], ["O", 0.1832, 0.4489, 0.9002], ["Dy", 0.3049, 0.0408, 0.7978], ["O", 0.3848, 0.5178, 0.8553], ["O", 0.1807, 0.3254, 0.9577], ["Ti", 0.1551, 0.6967, 0.9419], ["Dy", 0.966, 0.3164, 0.7155], ["Ti", 0.9259, 0.7407, 0.8069], ["O", 0.3648, 0.0395, 0.7516], ["Ti", 0.5565, 0.6003, 0.827], ["O", 0.6453, 0.0693, 0.8502], ["Ti", 0.0878, 0.71, 0.8802], ["O", 0.4793, 0.1704, 0.698], ["O", 0.2868, 0.6211, 0.9584], ["O", 0.9124, 0.7076, 0.7662], ["O", 0.6383, 0.8265, 0.9601], ["O", 0.2366, 0.8487, 0.9649], ["Ti", 0.3298, 0.1545, 0.7338], ["Ti", 0.4792, 0.4886, 0.7303], ["Ti", 0.2685, 0.0842, 0.8661], ["O", 0.3053, 0.733, 0.7847], ["O", 0.9808, 0.5395, 0.7997], ["Ti", 0.4672, 0.4504, 0.8847], ["O", 0.1987, 0.0489, 0.7021], ["O", 0.005, 0.5314, 0.9587], ["O", 0.0455, 0.7679, 0.9209], ["O", 0.4716, 0.6176, 0.7017], ["O", 0.309, 0.8422, 0.7052], ["Ti", 0.7759, 0.5235, 0.8697], ["O", 0.6333, 0.9209, 0.9021], ["O", 0.6224, 0.4425, 0.9081], ["O", 0.9049, 0.5299, 0.8953], ["O", 0.4906, 0.4906, 0.6538], ["O", 0.6491, 0.5076, 0.7008], ["O", 0.6947, 0.3504, 0.8537], ["O", 0.6576, 0.3316, 0.9596], ["O", 0.3323, 0.1845, 0.6524], ["Ti", 0.2927, 0.4925, 0.9305], ["O", 0.358, 0.1914, 0.9601], ["Ti", 0.1143, 0.1402, 0.6809], ["O", 0.8369, 0.218, 0.8956], ["Ti", 0.1945, 0.4528, 0.8562], ["O", 0.8565, 0.7216, 0.9639], ["O", 0.3581, 0.3556, 0.9213], ["Ti", 0.3059, 0.4936, 0.6766], ["O", 0.6356, 0.5838, 0.7539], ["O", 0.2167, 0.7008, 0.9062], ["O", 0.7803, 0.3072, 0.6937], ["O", 0.8808, 0.0302, 0.8547], ["O", 0.6333, 0.5801, 0.8638], ["Ti", 0.5011, 0.8422, 0.788], ["Ti", 0.7586, 0.0598, 0.8773], ["O", 0.0246, 0.2082, 0.7953], ["Ti", 0.5832, 0.4298, 0.7842], ["O", 0.1703, 0.314, 0.6574], ["Ti", 0.661, 0.6652, 0.678], ["O", 0.7947, 0.6373, 0.6552], ["O", 0.6427, 0.3334, 0.6536], ["O", 0.7599, 0.8122, 0.7012], ["O", 0.1153, 0.2315, 0.7279], ["O", 0.5402, 0.2534, 0.7985], ["O", 0.9131, 0.5704, 0.7111], ["O", 0.3333, 0.4738, 0.7523], ["O", 0.4745, 0.3305, 0.7483], ["Ti", 0.1731, 0.2954, 0.7626], ["O", 0.0624, 0.404, 0.7591], ["Ti", 0.9856, 0.3692, 0.7948], ["Ti", 0.7605, 0.968, 0.6823], ["O", 0.4122, 0.0847, 0.843], ["O", 0.1307, 0.8152, 0.8086], ["O", 0.6438, 0.0102, 0.7015]]}, "structure_after_r2scan": {"lattice_angstrom": [[9.567, 5.524, 0.0], [-9.567, 5.524, 0.0], [0.0, 0.0, 45.694]], "sites_fractional": [["Ga", 0.9972, 0.5015, 0.6144], ["Ga", 0.1681, 0.8357, 0.6156], ["Ga", 0.9983, 0.9973, 0.612], ["Ga", 0.166, 0.3306, 0.6138], ["Ga", 0.3311, 0.6639, 0.6132], ["Ga", 0.3321, 0.1667, 0.6129], ["Ga", 0.4971, 0.4989, 0.613], ["Ga", 0.6649, 0.8319, 0.613], ["Ga", 0.4966, 0.0009, 0.6153], ["Ga", 0.664, 0.3335, 0.6127], ["Ga", 0.8282, 0.6629, 0.6145], ["Ga", 0.8272, 0.1614, 0.6141], ["N", 0.1649, 0.6674, 0.6006], ["N", 0.3325, 0.0008, 0.5996], ["N", 0.1647, 0.1649, 0.5991], ["N", 0.3299, 0.4965, 0.5989], ["N", 0.4981, 0.8342, 0.6008], ["N", 0.4982, 0.3332, 0.5992], ["N", 0.6644, 0.6654, 0.5993], ["N", 0.8318, 0.9985, 0.5994], ["N", 0.6638, 0.1659, 0.5999], ["N", 0.8306, 0.4994, 0.5993], ["N", 0.9975, 0.8286, 0.6008], ["N", 0.9971, 0.3316, 0.6018], ["Ga", 0.1663, 0.6671, 0.5578], ["Ga", 0.3334, 1.0, 0.5574], ["Ga", 0.167, 0.167, 0.5569], ["Ga", 0.333, 0.4993, 0.5569], ["Ga", 0.4998, 0.834, 0.5577], ["Ga", 0.4998, 0.3334, 0.5569], ["Ga", 0.6667, 0.6664, 0.5571], ["Ga", 0.8332, 1.0, 0.557], ["Ga", 0.6658, 0.1663, 0.5574], ["Ga", 0.8329, 0.5001, 0.5571], ["Ga", 0.9998, 0.8319, 0.5577], ["Ga", 0.9996, 0.3332, 0.558], ["N", 0.0, 0.5, 0.5432], ["N", 0.1667, 0.8333, 0.5432], ["N", 0.0, 0.0, 0.5432], ["N", 0.1667, 0.3333, 0.5432], ["N", 0.3333, 0.6667, 0.5432], ["N", 0.3333, 0.1667, 0.5432], ["N", 0.5, 0.5, 0.5432], ["N", 0.6667, 0.8333, 0.5432], ["N", 0.5, 0.0, 0.5432], ["N", 0.6667, 0.3333, 0.5432], ["N", 0.8333, 0.6667, 0.5432], ["N", 0.8333, 0.1667, 0.5432], ["Ga", 0.0, 0.5, 0.5004], ["Ga", 0.1667, 0.8333, 0.5004], ["Ga", 0.0, 0.0, 0.5004], ["Ga", 0.1667, 0.3333, 0.5004], ["Ga", 0.3333, 0.6667, 0.5004], ["Ga", 0.3333, 0.1667, 0.5004], ["Ga", 0.5, 0.5, 0.5004], ["Ga", 0.6667, 0.8333, 0.5004], ["Ga", 0.5, 0.0, 0.5004], ["Ga", 0.6667, 0.3333, 0.5004], ["Ga", 0.8333, 0.6667, 0.5004], ["Ga", 0.8333, 0.1667, 0.5004], ["N", 0.1667, 0.6667, 0.4863], ["N", 0.3333, 1.0, 0.4863], ["N", 0.1667, 0.1667, 0.4863], ["N", 0.3333, 0.5, 0.4863], ["N", 0.5, 0.8333, 0.4863], ["N", 0.5, 0.3333, 0.4863], ["N", 0.6667, 0.6667, 0.4863], ["N", 0.8333, 1.0, 0.4863], ["N", 0.6667, 0.1667, 0.4863], ["N", 0.8333, 0.5, 0.4863], ["N", 0.0, 0.8333, 0.4863], ["N", 1.0, 0.3333, 0.4863], ["Ga", 0.1667, 0.6667, 0.4435], ["Ga", 0.3333, 1.0, 0.4435], ["Ga", 0.1667, 0.1667, 0.4435], ["Ga", 0.3333, 0.5, 0.4435], ["Ga", 0.5, 0.8333, 0.4435], ["Ga", 0.5, 0.3333, 0.4435], ["Ga", 0.6667, 0.6667, 0.4435], ["Ga", 0.8333, 1.0, 0.4435], ["Ga", 0.6667, 0.1667, 0.4435], ["Ga", 0.8333, 0.5, 0.4435], ["Ga", 0.0, 0.8333, 0.4435], ["Ga", 1.0, 0.3333, 0.4435], ["N", 0.0, 0.5, 0.4295], ["N", 0.1667, 0.8333, 0.4295], ["N", 0.0, 0.0, 0.4295], ["N", 0.1667, 0.3333, 0.4295], ["N", 0.3333, 0.6667, 0.4295], ["N", 0.3333, 0.1667, 0.4295], ["N", 0.5, 0.5, 0.4295], ["N", 0.6667, 0.8333, 0.4295], ["N", 0.5, 0.0, 0.4295], ["N", 0.6667, 0.3333, 0.4295], ["N", 0.8333, 0.6667, 0.4295], ["N", 0.8333, 0.1667, 0.4295], ["Ga", 0.0, 0.5, 0.3867], ["Ga", 0.1667, 0.8333, 0.3867], ["Ga", 0.0, 0.0, 0.3867], ["Ga", 0.1667, 0.3333, 0.3867], ["Ga", 0.3333, 0.6667, 0.3867], ["Ga", 0.3333, 0.1667, 0.3867], ["Ga", 0.5, 0.5, 0.3867], ["Ga", 0.6667, 0.8333, 0.3867], ["Ga", 0.5, 0.0, 0.3867], ["Ga", 0.6667, 0.3333, 0.3867], ["Ga", 0.8333, 0.6667, 0.3867], ["Ga", 0.8333, 0.1667, 0.3867], ["N", 0.1667, 0.6667, 0.3727], ["N", 0.3333, 1.0, 0.3727], ["N", 0.1667, 0.1667, 0.3727], ["N", 0.3333, 0.5, 0.3727], ["N", 0.5, 0.8333, 0.3727], ["N", 0.5, 0.3333, 0.3727], ["N", 0.6667, 0.6667, 0.3727], ["N", 0.8333, 1.0, 0.3727], ["N", 0.6667, 0.1667, 0.3727], ["N", 0.8333, 0.5, 0.3727], ["N", 0.0, 0.8333, 0.3727], ["N", 1.0, 0.3333, 0.3727], ["H", 0.3333, 1.0, 0.3503], ["H", 0.1667, 0.1667, 0.3503], ["H", 0.3333, 0.5, 0.3503], ["H", 0.5, 0.8333, 0.3503], ["H", 0.6667, 0.6667, 0.3503], ["H", 0.6667, 0.1667, 0.3503], ["H", 0.8333, 0.5, 0.3503], ["H", 0.0, 0.8333, 0.3503], ["H", 1.0, 0.3333, 0.3503], ["Ga", 0.0009, 0.501, 0.999], ["Ga", 0.1735, 0.8357, 0.0018], ["Ga", 0.0051, 0.0013, 0.9995], ["Ga", 0.1683, 0.3349, 0.9986], ["Ga", 0.3283, 0.6617, 0.9978], ["Ga", 0.3386, 0.1715, 0.0014], ["Ga", 0.5064, 0.5049, 0.0028], ["Ga", 0.668, 0.8335, 0.9988], ["Ga", 0.5005, 0.9996, 0.0061], ["Ga", 0.6682, 0.3326, 0.9999], ["Ga", 0.8365, 0.6704, 0.0016], ["Ga", 0.8382, 0.1699, 0.9975], ["N", 0.1673, 0.6651, 0.0147], ["N", 0.3375, 0.0059, 0.0154], ["N", 0.1698, 0.1693, 0.0138], ["N", 0.3354, 0.5007, 0.0136], ["N", 0.4966, 0.8297, 0.0131], ["N", 0.5043, 0.3353, 0.0152], ["N", 0.6713, 0.6725, 0.0154], ["N", 0.8365, 0.0012, 0.0124], ["N", 0.6685, 0.1663, 0.0141], ["N", 0.8339, 0.5002, 0.0136], ["N", 0.0073, 0.8376, 0.0147], ["N", 0.0048, 0.337, 0.0135], ["Ga", 0.1665, 0.6655, 0.0567], ["Ga", 0.3328, 0.0009, 0.058], ["Ga", 0.1666, 0.1674, 0.0565], ["Ga", 0.3326, 0.4997, 0.0564], ["Ga", 0.4991, 0.8307, 0.0568], ["Ga", 0.5008, 0.3335, 0.0573], ["Ga", 0.6675, 0.6679, 0.0573], ["Ga", 0.8339, 0.0005, 0.0557], ["Ga", 0.6686, 0.1682, 0.0571], ["Ga", 0.8339, 0.5001, 0.0565], ["Ga", 0.001, 0.8344, 0.057], ["Ga", 0.0011, 0.3343, 0.056], ["N", 0.0, 0.5, 0.0708], ["N", 0.1667, 0.8333, 0.0708], ["N", 0.0, 0.0, 0.0708], ["N", 0.1667, 0.3333, 0.0708], ["N", 0.3333, 0.6667, 0.0708], ["N", 0.3333, 0.1667, 0.0708], ["N", 0.5, 0.5, 0.0708], ["N", 0.6667, 0.8333, 0.0708], ["N", 0.5, 0.0, 0.0708], ["N", 0.6667, 0.3333, 0.0708], ["N", 0.8333, 0.6667, 0.0708], ["N", 0.8333, 0.1667, 0.0708], ["Ga", 0.0, 0.5, 0.1137], ["Ga", 0.1667, 0.8333, 0.1137], ["Ga", 0.0, 0.0, 0.1137], ["Ga", 0.1667, 0.3333, 0.1137], ["Ga", 0.3333, 0.6667, 0.1137], ["Ga", 0.3333, 0.1667, 0.1137], ["Ga", 0.5, 0.5, 0.1137], ["Ga", 0.6667, 0.8333, 0.1137], ["Ga", 0.5, 0.0, 0.1137], ["Ga", 0.6667, 0.3333, 0.1137], ["Ga", 0.8333, 0.6667, 0.1137], ["Ga", 0.8333, 0.1667, 0.1137], ["N", 0.1667, 0.6667, 0.1277], ["N", 0.3333, 1.0, 0.1277], ["N", 0.1667, 0.1667, 0.1277], ["N", 0.3333, 0.5, 0.1277], ["N", 0.5, 0.8333, 0.1277], ["N", 0.5, 0.3333, 0.1277], ["N", 0.6667, 0.6667, 0.1277], ["N", 0.8333, 1.0, 0.1277], ["N", 0.6667, 0.1667, 0.1277], ["N", 0.8333, 0.5, 0.1277], ["N", 0.0, 0.8333, 0.1277], ["N", 1.0, 0.3333, 0.1277], ["Ga", 0.1667, 0.6667, 0.1705], ["Ga", 0.3333, 1.0, 0.1705], ["Ga", 0.1667, 0.1667, 0.1705], ["Ga", 0.3333, 0.5, 0.1705], ["Ga", 0.5, 0.8333, 0.1705], ["Ga", 0.5, 0.3333, 0.1705], ["Ga", 0.6667, 0.6667, 0.1705], ["Ga", 0.8333, 1.0, 0.1705], ["Ga", 0.6667, 0.1667, 0.1705], ["Ga", 0.8333, 0.5, 0.1705], ["Ga", 0.0, 0.8333, 0.1705], ["Ga", 1.0, 0.3333, 0.1705], ["N", 0.0, 0.5, 0.1845], ["N", 0.1667, 0.8333, 0.1845], ["N", 0.0, 0.0, 0.1845], ["N", 0.1667, 0.3333, 0.1845], ["N", 0.3333, 0.6667, 0.1845], ["N", 0.3333, 0.1667, 0.1845], ["N", 0.5, 0.5, 0.1845], ["N", 0.6667, 0.8333, 0.1845], ["N", 0.5, 0.0, 0.1845], ["N", 0.6667, 0.3333, 0.1845], ["N", 0.8333, 0.6667, 0.1845], ["N", 0.8333, 0.1667, 0.1845], ["Ga", 0.0, 0.5, 0.2274], ["Ga", 0.1667, 0.8333, 0.2274], ["Ga", 0.0, 0.0, 0.2274], ["Ga", 0.1667, 0.3333, 0.2274], ["Ga", 0.3333, 0.6667, 0.2274], ["Ga", 0.3333, 0.1667, 0.2274], ["Ga", 0.5, 0.5, 0.2274], ["Ga", 0.6667, 0.8333, 0.2274], ["Ga", 0.5, 0.0, 0.2274], ["Ga", 0.6667, 0.3333, 0.2274], ["Ga", 0.8333, 0.6667, 0.2274], ["Ga", 0.8333, 0.1667, 0.2274], ["N", 0.1667, 0.6667, 0.2414], ["N", 0.3333, 1.0, 0.2414], ["N", 0.1667, 0.1667, 0.2414], ["N", 0.3333, 0.5, 0.2414], ["N", 0.5, 0.8333, 0.2414], ["N", 0.5, 0.3333, 0.2414], ["N", 0.6667, 0.6667, 0.2414], ["N", 0.8333, 1.0, 0.2414], ["N", 0.6667, 0.1667, 0.2414], ["N", 0.8333, 0.5, 0.2414], ["N", 0.0, 0.8333, 0.2414], ["N", 1.0, 0.3333, 0.2414], ["H", 0.3333, 1.0, 0.2637], ["H", 0.1667, 0.1667, 0.2637], ["H", 0.3333, 0.5, 0.2637], ["H", 0.5, 0.8333, 0.2637], ["H", 0.6667, 0.6667, 0.2637], ["H", 0.6667, 0.1667, 0.2637], ["H", 0.8333, 0.5, 0.2637], ["H", 0.0, 0.8333, 0.2637], ["H", 1.0, 0.3333, 0.2637], ["Ti", 0.6585, 0.1449, 0.6797], ["O", 0.3553, 0.3418, 0.6992], ["Ti", 0.6285, 0.7784, 0.9222], ["O", 0.4929, 0.0198, 0.6555], ["O", 0.1622, 0.4599, 0.8118], ["O", 0.8306, 0.2341, 0.7563], ["Ti", 0.4905, 0.3167, 0.6774], ["Ti", 0.5992, 0.1915, 0.8348], ["Ti", 0.3234, 0.9736, 0.6821], ["O", 0.7699, 0.256, 0.8082], ["O", 0.9126, 0.6637, 0.8506], ["O", 0.1015, 0.2658, 0.8514], ["O", 0.1909, 0.4901, 0.7022], ["O", 0.5275, 0.8122, 0.7516], ["O", 0.2393, 0.1919, 0.7833], ["O", 0.0431, 0.0124, 0.9589], ["Ti", 0.1485, 0.6402, 0.8103], ["O", 0.9344, 0.8985, 0.8107], ["O", 0.5572, 0.7534, 0.8142], ["O", 0.5325, 0.5088, 0.9633], ["O", 0.1988, 0.8724, 0.6545], ["O", 0.7817, 0.1155, 0.6531], ["O", 0.322, 0.6253, 0.6519], ["O", 0.8029, 0.8075, 0.9116], ["O", 0.5366, 0.027, 0.7879], ["O", 0.4668, 0.6067, 0.9122], ["O", 0.7232, 0.403, 0.7612], ["O", 0.6991, 0.5789, 0.8084], ["Ti", 0.944, 0.8369, 0.9356], ["O", 0.9655, 0.5092, 0.6536], ["O", 0.0101, 0.0091, 0.6524], ["Ti", 0.8021, 0.5751, 0.7426], ["O", 0.182, 0.8821, 0.8724], ["Ti", 0.6749, 0.2103, 0.7744], ["O", 0.1629, 0.0705, 0.8374], ["Ti", 0.0048, 0.0902, 0.8281], ["Ti", 0.2042, 0.1742, 0.9393], ["O", 0.6823, 0.8206, 0.653], ["Ti", 0.829, 0.4879, 0.6768], ["O", 0.9764, 0.1255, 0.6957], ["Ti", 0.5259, 0.373, 0.9422], ["O", 0.4368, 0.4488, 0.8019], ["O", 0.1479, 0.6114, 0.8515], ["Dy", 0.3217, 0.6801, 0.7314], ["O", 0.3897, 0.2769, 0.8714], ["Dy", 0.8353, 0.346, 0.9304], ["O", 0.8409, 0.206, 0.96], ["O", 0.1783, 0.0849, 0.9061], ["O", 0.1832, 0.4413, 0.8992], ["Dy", 0.2885, 0.0332, 0.8006], ["O", 0.3792, 0.5129, 0.8542], ["O", 0.1788, 0.3238, 0.9578], ["Ti", 0.1507, 0.6929, 0.9415], ["Dy", 0.9885, 0.3112, 0.7179], ["Ti", 0.9236, 0.7362, 0.8084], ["O", 0.2894, 0.0246, 0.7532], ["Ti", 0.5498, 0.5962, 0.826], ["O", 0.6288, 0.0586, 0.8497], ["Ti", 0.0831, 0.7005, 0.8795], ["O", 0.5016, 0.174, 0.6965], ["O", 0.2851, 0.6201, 0.958], ["O", 0.9132, 0.7019, 0.768], ["O", 0.6385, 0.8244, 0.9598], ["O", 0.2331, 0.8474, 0.9641], ["Ti", 0.2746, 0.1626, 0.74], ["Ti", 0.476, 0.4883, 0.7289], ["Ti", 0.2638, 0.0767, 0.8682], ["O", 0.3014, 0.7276, 0.7832], ["O", 0.974, 0.5236, 0.799], ["Ti", 0.4599, 0.4482, 0.8842], ["O", 0.2064, 0.0617, 0.7015], ["O", 0.0024, 0.528, 0.9586], ["O", 0.0418, 0.7632, 0.9202], ["O", 0.4779, 0.6205, 0.7009], ["O", 0.3247, 0.852, 0.7059], ["Ti", 0.7686, 0.5221, 0.8718], ["O", 0.6239, 0.911, 0.9017], ["O", 0.6189, 0.4451, 0.9082], ["O", 0.9013, 0.5241, 0.8957], ["O", 0.4941, 0.4964, 0.6533], ["O", 0.6353, 0.4908, 0.6985], ["O", 0.6844, 0.3492, 0.856], ["O", 0.6544, 0.3288, 0.9593], ["O", 0.3348, 0.1851, 0.6533], ["Ti", 0.2892, 0.4898, 0.93], ["O", 0.3561, 0.189, 0.9603], ["Ti", 0.1386, 0.1417, 0.6753], ["O", 0.8216, 0.2116, 0.8948], ["Ti", 0.1882, 0.4462, 0.8541], ["O", 0.854, 0.7148, 0.9632], ["O", 0.3549, 0.3518, 0.9213], ["Ti", 0.3145, 0.495, 0.675], ["O", 0.6351, 0.5784, 0.7521], ["O", 0.2088, 0.6871, 0.9058], ["O", 0.8033, 0.3131, 0.6948], ["O", 0.8665, 0.0245, 0.8536], ["O", 0.6259, 0.5769, 0.8633], ["Ti", 0.4963, 0.8394, 0.7866], ["Ti", 0.7441, 0.0526, 0.8766], ["O", 0.0075, 0.2059, 0.7974], ["Ti", 0.5716, 0.4217, 0.7835], ["O", 0.1807, 0.3179, 0.6547], ["Ti", 0.6649, 0.6671, 0.6771], ["O", 0.7949, 0.6334, 0.655], ["O", 0.6541, 0.3343, 0.6537], ["O", 0.7763, 0.8143, 0.7003], ["O", 0.1464, 0.2425, 0.7405], ["O", 0.5334, 0.2499, 0.7993], ["O", 0.9076, 0.5822, 0.7109], ["O", 0.3511, 0.5005, 0.7528], ["O", 0.4526, 0.3208, 0.7484], ["Ti", 0.2079, 0.3394, 0.7744], ["O", 0.0868, 0.4252, 0.7593], ["Ti", 0.9658, 0.3503, 0.7899], ["Ti", 0.8015, 0.9776, 0.6819], ["O", 0.4052, 0.0815, 0.8438], ["O", 0.1224, 0.7991, 0.81], ["O", 0.6882, 0.0256, 0.7021]]}, "definitions": "The barrier for holes is the channel's valence edge less the insulator's, and that for electrons is the insulator's conduction edge less the channel's. By our own rule, the glass's valence edge passes over one filled level for every 20 anions, which in oxides usually puts it 0.2 to 0.7 eV under the highest, and with nitrogen can put it further. Its conduction edge passes over up to as many empty levels that are spread over fewer than ten atoms.", "run_times": ["r²SCAN and HSE06 on the channel's crystal in our DFT code (4 atoms): 11 s on 16 vCPUs (Intel Xeon).", "melt, quench and vibrations of the glass with PET-MAD, 6 runs (106 atoms): 1,213 to 2,264 s each on 4 vCPUs (AMD EPYC, Intel Xeon).", "r²SCAN relaxation of the glass in our DFT code, 6 runs (106 atoms): 212 to 437 s each on 16 vCPUs (AMD EPYC, Intel Xeon).", "levels of the glass in our DFT code, once with HSE06 and twice with dielectric-dependent PBE0, 6 runs (106 atoms): 451 to 888 s each on 16 vCPUs (AMD EPYC, Intel Xeon).", "melt and quench of the insulator on the channel with PET-MAD, 10 runs (286 atoms): 1,099 to 1,858 s each on 16 vCPUs (AMD EPYC).", "r²SCAN relaxation of the stack in our DFT code, 10 runs (376 atoms): 395 to 1,068 s each on 16 vCPUs (AMD EPYC, Intel Xeon)."]}